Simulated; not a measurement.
{"formula": "HoAgS2", "space_group": "P4_32_12", "property": "orbital make-up of the electronic states", "method": {"name": "r²SCAN, with Löwdin's projections of the states", "program": "our DFT code", "known_error": "In our tests on 61 crystals, our DFT code and VASP agreed within 0.05 eV on a centre and 1 point on a share nine times in ten, but another choice of orbitals often changes a share by 10 to 60% of itself, and typically moves a centre by 0.1 eV, or by 0.3 for an early metal's d and 0.7 for a metal's p."}, "notes": ["Our DFT code projects the states on free atoms' orbitals, made orthogonal by Löwdin's method, and our own script averages over energy, so counts and shares are approximate.", "A shell's centre is the mean energy of the middle 80% of its filled states, over all its element's atoms, and its marks are the means around their 10% and 90% points. Its count includes its share of the bonds, so a formally empty shell has one too.", "Energies are from the valence-band top, and states are counted down to −12 eV, or −17 for Ho 5d and S 3p. A shell may have gaps between its marks, so its centre is a mean and needn't be a level. Weight in a distant band can pull a mark far out, and the centre too.", "The shares of the highest filled and the lowest empty state are means over any states that are degenerate with them. Those within 0.3 eV can differ, since a flatter band nearby can outweigh that state.", "The rest of the states lies in shells that aren't named, such as most elements' outer s, or in no orbital, as between the atoms. At the lowest empty state it is so large that the named shells are a poor description. Most metals' empty p shells aren't projected on, so their neighbours' counts and shares take in part of that weight.", "The d shell of Ho is wide enough to take in part of the neighbours' states, so its weight in the filled states can be too high.", "The remaining notes are on the crystal's structure and ground state.", "Ho is calculated as trivalent, with its 4f electrons held in the core, so their moment and levels are left out. Its PAW file is pslibrary's, regenerated with an added f projector that was set by agreement with VASP.", "r²SCAN puts Cu's and Ag's filled d levels too high, so such a compound's gap is typically 0.6 to 1.1 eV too narrow, and can close."], "values": {"filled_shells": {"Ag 4d": {"electrons_per_atom": 9.8, "centre_eV": -3.56, "lower_mark_eV": -4.8, "upper_mark_eV": -1.9}, "Ho 5d": {"electrons_per_atom": 1.8, "centre_eV": null, "lower_mark_eV": null, "upper_mark_eV": -1.9}, "S 3p": {"electrons_per_atom": 4.8, "centre_eV": -3.06, "lower_mark_eV": -4.9, "upper_mark_eV": -1.2}}, "shares_within_0.3_eV_of_the_valence_band_top_percent": {"S 3p": 61, "Ag 4d": 28, "Ho 5d": 3, "the rest": 9}, "shares_within_0.3_eV_of_the_conduction_band_bottom_percent": {"Ho 5d": 70, "S 3p": 7, "Ag 4d": 2, "the rest": 21}, "shares_of_the_highest_filled_state_percent": {"S 3p": 61, "Ag 4d": 28, "Ho 5d": 1, "the rest": 10}, "shares_of_the_lowest_empty_state_percent": {"S 3p": 15, "Ag 4d": 6, "Ho 5d": 5, "the rest": 75}}, "structure": {"cell": {"a": 7.6, "c": 12.378}, "sites": [["Ag", "8b", 0.0165, 0.2612, 0.3137], ["Ho", "8b", 0.001, 0.2502, 0.872], ["S", "8b", 0.0187, 0.2312, 0.6508], ["S", "8b", 0.0226, 0.2722, 0.0926]], "relaxed_in": "r²SCAN", "starting_structure": "a calculated one from the Materials Project"}, "ground_state": {"method": "r²SCAN", "program": "our DFT code", "energy_above_hull_meV_per_atom": 0, "magnetic_order_without_4f_moments": "none"}, "notes_on_the_results": {"notes": ["Part of Ho 5d lies far down, among the s bands, which pull its lower mark down to −12.7 eV, and can pull its centre too, which comes out at −4.42 eV, so neither is given as a value.", "The remaining notes are on the crystal's structure and ground state.", "The crystal's relaxation began in space group P2_1 with 32 atoms in the primitive cell, and ended within 0.03 Å of the higher symmetry of space group P4_32_12."]}, "run_times": {"this_property": ["Our DFT code, r²SCAN single point with density of states (32 atoms, 48 k-points, 320-point k-mesh for the density of states): 5.1 min on 16 vCPUs (AMD EPYC)."]}}